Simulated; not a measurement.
{"formula": "Y6Zn2Bi", "space_group": "Immm", "property": "orbital make-up of the electronic states", "method": {"name": "r²SCAN, with Löwdin's projections of the states", "program": "our DFT code", "known_error": "In our tests on 61 crystals, our DFT code and VASP agreed within 0.05 eV on a centre and 1 point on a share nine times in ten, but another choice of orbitals often changes a share by 10 to 60% of itself, and typically moves a centre by 0.1 eV, or by 0.3 for an early metal's d and 0.7 for a metal's p."}, "notes": ["Our DFT code projects the states on free atoms' orbitals, made orthogonal by Löwdin's method, and our own script averages over energy, so counts and shares are approximate.", "A shell's centre is the mean energy of the middle 80% of its filled states, over all its element's atoms, and its marks are the means around their 10% and 90% points. Its count includes its share of the bonds, so a formally empty shell has one too.", "In our tests against measurement (in arXiv:1505.05245 and arXiv:2007.11150), r²SCAN put the d states of Zn and Cd 1.6 to 3.2 eV too high.", "Energies are from the Fermi level, and states are counted down to −17 eV. A shell may have gaps between its marks, so its centre is a mean and needn't be a level. Weight in a distant band can pull a mark far out, and the centre too.", "Densities of states are of both spins, and are converged to about 5%, except beside narrow peaks and in dips. Those at the Fermi level are averaged over about 0.1 eV, so beside a steep edge they take in its tail.", "The rest of the states lies in shells that aren't named, such as most elements' outer s, or in no orbital, as between the atoms. Most metals' empty p shells aren't projected on, so their neighbours' counts and shares take in part of that weight.", "The d shell of Y is wide enough to take in part of the neighbours' states, so its weight in the filled states and at the Fermi level can be too high.", "These states are calculated without spin–orbit coupling, which would split Bi 6p."], "structure": {"cell": {"a": 9.42, "b": 9.732, "c": 11.032}, "sites": [["Y", "8l", 0, 0.2967, 0.2244], ["Y", "8m", 0.1936, 0, 0.1817], ["Y", "8n", 0.2927, 0.3114, 0], ["Zn", "4g", 0, 0.1402, 0], ["Zn", "4i", 0, 0, 0.3842], ["Bi", "2b", 0, 0.5, 0.5], ["Bi", "2d", 0.5, 0, 0.5]], "relaxed_in": "r²SCAN", "starting_structure": "a calculated one from the Alexandria database"}, "values": {"filled_shells": {"Y 4d": {"electrons_per_atom": 2.2, "centre_eV": -1.33, "lower_mark_eV": -4.2, "upper_mark_eV": -0.3}, "Zn 3d": {"electrons_per_atom": 9.9, "centre_eV": -7.17, "lower_mark_eV": -7.4, "upper_mark_eV": -7.0}, "Bi 6s": {"electrons_per_atom": 1.6, "centre_eV": -11.51, "lower_mark_eV": -11.6, "upper_mark_eV": -10.2}, "Bi 6p": {"electrons_per_atom": 3.8, "centre_eV": -3.16, "lower_mark_eV": -4.2, "upper_mark_eV": -1.6}}, "states_at_the_fermi_level_per_eV_per_atom": 0.62, "mean_states_per_eV_per_atom_in_ranges_from_the_fermi_level": {"−1.5 to 0 eV": 0.82, "−0.3 to 0 eV": 0.7, "0 to 0.3 eV": 0.96, "0 to 1.5 eV": 1.12}, "shares_at_the_fermi_level_percent": {"Y 4d": 82, "Bi 6p": 2, "Zn 3d": 1, "the rest": 15}, "states_at_the_fermi_level_per_eV_per_atom_of_its_element": {"Y 4d": 0.77, "Zn 3d": 0.016, "Bi 6s": 0.017, "Bi 6p": 0.11}}, "ground_state": {"method": "r²SCAN", "program": "our DFT code", "energy_above_hull_meV_per_atom": 72, "magnetic_order": "none"}, "notes_on_the_results": {"notes": ["Within 1.5 eV of the Fermi level the density of states, per eV and atom and averaged over about 0.1 eV, is highest (1.42) at −0.50 eV. It stays above half of that from −0.97 to −0.18 eV. Within 1.5 eV of the Fermi level it is lowest (0.51) at −1.30 eV."]}, "run_times": {"this_property": ["Our DFT code, r²SCAN single point with density of states (18 atoms, 6×6×6 k-mesh, 10×10×10 k-mesh for the density of states): 2.4 min on 16 vCPUs (Intel Xeon)."]}}